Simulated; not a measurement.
{"formula": "BaAu4In2", "space_group": "I4/mmm", "property": "plasma frequency and Fermi velocity", "method": {"name": "r²SCAN", "program": "The DFT code and BoltzTraP2 26.3.1", "known_error": "In our tests on 28 metals, its plasma frequencies missed the measured ones by 13% in the median and were mostly too high, most of all in the magnets Fe and FeSn, at 1.7 and 2.6 times the measured."}, "notes": ["BoltzTraP2 interpolated the bands from 780 irreducible k-points. The sums over the Fermi surface are at 300 K, without spin–orbit coupling. The plasma frequency is Drude's, unscreened. All electrons are taken to have one mean free path λ, which isn't calculated. Correlations that make electrons heavier are left out."], "structure": {"cell": {"a": 7.309, "c": 5.897}, "sites": [["Ba", "2a", 0, 0, 0], ["Au", "8h", 0.3085, 0.3085, 0], ["In", "4d", 0, 0.5, 0.25]], "relaxed_in": "r²SCAN", "starting_structure": "a calculated one from the Alexandria database"}, "values": {"plasma_frequency_eV": 4.85, "rms_fermi_velocity_1e5_m_per_s": 7.72, "resistivity_times_mean_free_path_1e-16_ohm_m2": 17.2, "lowest_plasma_frequency_eV": 4.61, "highest_plasma_frequency_eV": 4.96, "resistivity_times_mean_free_path_along_best_axis_1e-16_ohm_m2": 15.9, "resistivity_times_mean_free_path_along_worst_axis_1e-16_ohm_m2": 20.6}, "ground_state": {"method": "r²SCAN", "program": "dft", "energy_above_hull_meV_per_atom": 51, "magnetic_order": "none"}, "notes_on_the_results": {"notes": ["The plasma frequency is 4.96 eV in the ab plane and 4.61 along c, with a root mean square of 4.85. On their own k-mesh, these sums have 0.34 states per eV and atom at the Fermi level.", "The resistivity times λ is 15.9 × 10⁻¹⁶ Ω m² in the ab plane and 20.6 along c, with a harmonic mean of 17.2."]}, "run_times": {"this_property": ["r²SCAN single point with band energies, 2 runs (7 atoms, 7×7×7 k-mesh): 14 s (bands at 59 k-points) and 21 s (bands at 126 k-points) on 4 vCPUs (AMD EPYC).", "r²SCAN single point with band energies, 5 runs (7 atoms, 7×7×7 k-mesh): from 9 s (bands at 349 k-points) to 16 s (bands at 780 k-points) on 16 vCPUs (AMD EPYC), summing to 69 s.", "BoltzTraP2, band interpolation and Boltzmann transport, 4 runs (7 atoms, 5 bands): from 7 s (59 irreducible k-points) to 15 s (349 irreducible k-points) on 4 vCPUs (AMD EPYC), summing to 43 s.", "Together these used 24 vCPU-minutes."]}}